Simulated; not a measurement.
{"formula": "Sr2Pd3Ge5", "space_group": "Ibam", "property": "Bader charges", "method": {"name": "r²SCAN, with Bader's analysis of the density", "program": "our DFT code", "known_error": "In our tests on over 100 crystals, our DFT code's and VASP's mean charges of an element differed by 0.01 e in the median, and by about 0.3 e at most, in perchlorates, where our DFT code's match a calculation with all the electrons."}, "notes": ["Sites are numbered by element in the order of the structure's list, and are given only where an element's atoms differ by 0.05 e or more.", "A Bader charge is not an oxidation state: in a salt it's usually smaller, and in an alloy it also counts how the atoms share the space.", "Our own script averages the atoms' charges, and gives any maximum of the density on a bond between two like atoms of a non-metal or metalloid to those atoms.", "Electrons between the atoms, as in an electride, count as an atom's unless the density has a maximum there."], "values": {"mean_charges_e": {"Sr": 1.39, "Pd": -0.69, "Ge": -0.14}, "charges_of_unlike_sites_e": {"Pd1": -0.54, "Pd2": -0.77, "Ge1": -0.06, "Ge2": -0.12, "Ge3": -0.2}, "mean_basin_volumes_Å3": {"Sr": 18.1, "Pd": 21.2, "Ge": 19.8}}, "structure": {"cell": {"a": 10.42, "b": 12.361, "c": 6.17}, "sites": [["Sr", "8j", 0.2354, 0.3702, 0], ["Pd", "4a", 0, 0, 0.25], ["Pd", "8j", 0.1118, 0.6365, 0], ["Ge", "4b", 0.5, 0, 0.25], ["Ge", "8g", 0, 0.2299, 0.25], ["Ge", "8j", 0.1492, 0.1084, 0]], "relaxed_in": "r²SCAN", "starting_structure": "a calculated one from the Alexandria database"}, "ground_state": {"method": "r²SCAN", "program": "our DFT code", "energy_above_hull_meV_per_atom": 2, "magnetic_order": "none"}, "run_times": {"this_property": ["Our DFT code, r²SCAN single point with Bader charges (20 atoms, 256 k-points): 38 s on 16 vCPUs (Intel Xeon)."]}}